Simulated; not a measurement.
{"formula": "YCuTe2", "space_group": "P3m1", "property": "relaxed structure and formation energy", "method": {"name": "r²SCAN+rVV10", "program": "dft", "known_error": "On compounds with a large volume per atom in our tests, it missed measured formation enthalpies by 0.06 eV per atom and volumes by 1.7% on average. Its competing phases and elements may have used any of our builds. Put on one zero, their energies agreed within 0.13 meV per atom in nine of ten, but about one magnetic run in fifty ended in another state."}, "notes": ["A learned potential took the relaxation's first steps, and DFT finished it. No distortion of lower symmetry was looked for, except any that an order of spins or orbitals brings, so the crystal may be unstable against one.", "The values with spin–orbit coupling rest on a further run, with no atom moved. All the others leave it out.", "The hull is built from a list of measured and predicted phases of these elements, in the same method. Most of those were relaxed by a learned potential and then loosely by DFT, which in a few left the potential's cell as it was.", "In our tests the cohesive energies of 22 transition metals missed by 0.4 eV per atom on average, and a compound carries its elements' errors in proportion.", "A label such as Te1 counts that element's sites, in the structure's order.", "The formation energy is relative to hcp Y (ferromagnetic in r²SCAN+rVV10, unlike the real metal; the moments lower that metal by about 40 meV per Y atom), fcc Cu and trigonal Te.", "The relaxed crystal is itself among the listed phases, one from the Materials Project.", "r²SCAN+rVV10 puts Cu's and Ag's filled d levels too high, so such a compound's gap is typically 0.6 to 1.1 eV too narrow, and can close.", "With spin–orbit coupling a gap in r²SCAN+rVV10 is usually too narrow, so it needn't be nearer the real one than the gap without."], "structure": {"cell": {"a": 4.323, "c": 6.856}, "sites": [["Y", "1a", 0, 0, 0], ["Cu", "1b", "1/3", "2/3", 0.3732], ["Te", "1b", "1/3", "2/3", 0.7523], ["Te", "1c", "2/3", "1/3", 0.2771]], "relaxed_in": "r²SCAN+rVV10", "before_relaxation": {"source": "a calculated one from the Open Quantum Materials Database", "space_group": "P3m1", "cell": {"a": 4.37, "c": 6.899}, "sites": [["Y", "1a", 0, 0, 0], ["Cu", "1b", "1/3", "2/3", 0.3693], ["Te", "1b", "1/3", "2/3", 0.753], ["Te", "1c", "2/3", "1/3", 0.2777]]}}, "values": {"formation_energy_eV_per_atom": -1.048, "energy_above_hull_meV_per_atom": 29, "cohesive_energy_eV_per_atom": 4.42, "band_gap_eV": 0.76, "gap_is_direct": false, "least_direct_gap_eV": 1.61, "density_g_per_cm3": 6.1, "volume_Å3_per_atom": 27.74, "magnetic_order": "none", "formation_energy_with_spin_orbit_eV_per_atom": -1.039, "band_gap_with_spin_orbit_eV": 0.53, "least_direct_gap_with_spin_orbit_eV": 1.41, "dimensions_of_bonding": 3, "is_polar": true, "nearest_neighbours_Å": {"Cu–Te": 2.58, "Y–Te": 3.02}, "neighbours": {"Y": "6 Te (3 at 3.02 and 3 at 3.14 Å) [YTe₆ octahedron]", "Cu": "4 Te (3 at 2.58 and 1 at 2.60 Å) [CuTe₄ tetrahedron, angles 105 to 114°]", "Te1": "1 Cu at 2.60 Å and 3 Y at 3.02 Å", "Te2": "3 Cu at 2.58 Å and 3 Y at 3.14 Å"}, "shortest_distances_of_other_pairs_Å": {"Y–Cu": 3.57}, "lowest_mixture_of_other_formulas": [{"formula": "Y2Te3", "space_group": "Fddd", "share_of_atoms": 0.625, "formation_energy_eV_per_atom": -1.685, "structure_is_from": "the Materials Project"}, {"formula": "Cu7Te4", "space_group": "P-3m1", "share_of_atoms": 0.344, "formation_energy_eV_per_atom": -0.071, "structure_is_from": "OQMD"}, {"formula": "Cu", "share_of_atoms": 0.031}], "energy_above_that_mixture_meV_per_atom": 29}, "measured": ["Measured on YCuTe2 (low-temperature trigonal, P-3m1): band gap 0.6 eV (ceramic)."], "notes_on_the_results": {"notes": ["Through its 6 Te, Y shares edges with 6 Y and 3 Cu, and corners with 6 Cu. Through its 4 Te, Cu shares edges with 3 Y, and corners with 6 Y and 6 Cu (Cu–Te–Cu 114°).", "Another structure of this formula, one from the Materials Project in space group P2/m, lies 7 meV per atom below the crystal. That structure has a formation energy of −1.055 eV per atom and 27.5 Å³ per atom, and is listed with 8 atoms in its primitive cell. On its own mesh of k-points, that structure's gap is 0.5 eV in r²SCAN+rVV10 (a full calculation, which looks between those k-points, may find it up to 1 eV narrower, or closed).", "No moments survive from a start with parallel spins.", "The band gap is indirect, from Γ to L. The least direct gap lies at L."]}, "run_times": {"relaxation_and_ground_state": ["The learned potential PET-MAD, first guess at the structure, which DFT may not use (4 atoms): 21 s on 4 vCPUs (AMD EPYC).", "r²SCAN+rVV10 single point, 4 runs (4 atoms): from 7 s (144 k-points) to 13 s (576 k-points) on 4 vCPUs (AMD EPYC), summing to 42 s.", "r²SCAN+rVV10 relaxation (4 atoms, 240 k-points, 5 steps): 15 s on 4 vCPUs (AMD EPYC).", "r²SCAN+rVV10 single point with band energies, 3 runs (4 atoms, 243 k-points): from 8 s (bands at 12 k-points) to 16 s (bands at 142 k-points) on 4 vCPUs (AMD EPYC), summing to 33 s.", "r²SCAN+rVV10+SOC single point with band energies (4 atoms, 144 k-points, bands at 10 k-points): 17 s on 4 vCPUs (AMD EPYC).", "r²SCAN+rVV10+SOC single point with band energies (4 atoms, 144 k-points, with a search for the band edges over many further k-points): 11 s on 16 vCPUs (AMD EPYC).", "Together these used 11 vCPU-minutes."]}}